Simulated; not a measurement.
{"title": "CH₃(g) + H* → CH₄(g), at a surface P atom on H-covered InP(001)-2×2", "sort": "abstraction by a radical", "process": "epitaxy on InP from the vapour, or its doping, pretreatment or contamination", "equation": "CH₃(g) + H* → CH₄(g)", "surface": "H-covered InP(001)-2×2: rows of P dimers. One atom of each dimer bears H. The site is a surface P atom. In the equation, * marks a group on the surface.", "molecules": ["the methyl radical"], "series": [{"series": "abstraction by a radical, as the reaction changes (crystal: InP; face: (001)-2×2; cover of the other sites: H; at a surface P atom)", "what_changes": "the reaction", "here": "CH₃(g) + H* → CH₄(g)"}, {"series": "abstraction by a radical, as the crystal changes (reaction: CH₃(g) + H* → CH₄(g); face: (001)-2×2; cover of the other sites: H; at a surface P atom)", "what_changes": "the crystal", "here": "InP"}], "method": {"slab": "The slab has 7 atomic layers, and was built at the bulk's r²SCAN+rVV10 lattice constants. Its lowest two layers are held, as is the underside's ending of H on three dangling bonds in four. The top's reconstruction and cover were chosen, and weren't tested against others. For this record DFT relaxed all but the 28 held atoms of the slab's 72 (In₂₄P₃₂H₁₆), in a periodic cell of 11.77 by 11.77 Å at 90° (1.39 nm²) that is 27.5 Å high.", "dft": "Plane-wave PAW DFT in our DFT code, with a cutoff of 510 eV (around which the plane waves fade out), a 2×2 mesh of k-points shifted from Γ by 0.5 and 0.5 of a step, Gaussian smearing of 0.02 eV and a dipole correction. Each gas is one molecule in a box, at the same cutoff. Structures were converged on r²SCAN+rVV10's own forces, to 0.03 eV/Å unless a doubt says otherwise, by our optimiser, in which a learned potential only chooses the next point. Each energy is then a single point with a search for lower electronic states, magnetic ones included. The values in HSE06-D3(BJ), rev-vdW-DF2 and RPBE are such single points on r²SCAN+rVV10's structures, and not those methods' own minima or saddles. RPBE has no dispersion term, so can put a state that dispersion binds, as it does a large adsorbed molecule, far too high.", "search": "Paths were searched with the potential PET-MAD (PET-MAD-S 1.6, learned from r²SCAN without spin), with D3(BJ) added. From 1 choice of reacting atoms it relaxed 80 poses with the bonds half made, tried to climb from 13 of them to saddles, and drove the bonds from 10 other starts, and found 10 paths, repeats included. One of the lowest paths was then tried in DFT. Each saddle has a negative curvature in DFT, and was followed down on both sides. A lower path, or another reaction altogether, may exist. Any barrier between the gas and the path's start wasn't searched for in DFT.", "zero_point_terms": "They are harmonic, from the vibrations of 9 atoms at and around the reacting bonds, with all the others held. Each is for r²SCAN+rVV10's own states, and needn't suit a method whose value is between others.", "warnings": "The optimiser's points go through the program's interface for dynamics, which can warn of a trajectory's energy whenever the search jumps to an unrelated structure. A real change of electronic state at a given structure shows against its single point, and is then listed as a doubt."}, "known_errors": ["This sort of step missed our check against measurements. Against 3 measured activation energies for an H atom to take hydrogen from silicon or diamond, with zero-point terms added and the lowest of our mechanisms for each, r²SCAN+rVV10 was off by 0.15 eV on average (131% of their mean size), and too low in each. Most of that error is diamond's, as silicon has almost no barrier.", "In 94 random steps of this kind, a second search with two to four times the tries found a path more than 0.1 eV lower, or one with no barrier, in 6, where barriers averaged 1.0 eV. Six slower ones hadn't ended, and neither search can find a mechanism that wasn't among its routes.", "On our structures, mostly of non-metals, VASP's single points repeated 133 of r²SCAN+rVV10's barriers to 0.008 eV on average (1% of their mean size), and 159 reaction energies to 0.012 eV (1%). A finer k-mesh moved such values by under 0.01 eV on average (under 1%), and by 0.17 eV at most.", "Energies are electronic ones, extrapolated to no smearing, with no zero-point, thermal or entropy terms and no spin–orbit coupling. They hold for this slab and coverage, and the slab's size wasn't varied for this case."], "reacting_bonds": {"site_and_mechanism": "the radical bonds to the H atom", "bonds_to_form": ["C73–H71"], "bonds_to_break": ["P4–H71"]}, "outcome": "One saddle was found on the path. The path's largest rise is from the path's end to the products apart.", "values": [{"quantity": "barrier", "definition": "The energy of the saddle less that of the path's start.", "eV": {"r²SCAN+rVV10": 0.02, "HSE06-D3(BJ)": 0.03, "rev-vdW-DF2": -0.02, "RPBE": -0.01}, "agreement": "The slab's 3 methods with dispersion lie on both sides of zero, and span 0.05 eV.", "zero_point_term_to_add_eV": {"r²SCAN+rVV10": 0.0}}, {"quantity": "saddle's energy from the gas", "definition": "The energy of the saddle less that of the reactants apart. It's negative where the saddle lies below the gas's level.", "eV": {"r²SCAN+rVV10": -0.1, "HSE06-D3(BJ)": -0.13, "rev-vdW-DF2": -0.16, "RPBE": 0.02}, "agreement": "The slab's 3 methods with dispersion agree on the sign, and span 0.06 eV.", "zero_point_term_to_add_eV": {"r²SCAN+rVV10": 0.04}}, {"quantity": "reverse barrier", "definition": "The energy of the saddle less that of the path's end.", "eV": {"r²SCAN+rVV10": 1.45, "HSE06-D3(BJ)": 1.48, "rev-vdW-DF2": 1.54, "RPBE": 1.37}, "agreement": "The slab's 3 methods with dispersion span 0.09 eV, or 6% of r²SCAN+rVV10's value.", "zero_point_term_to_add_eV": {"r²SCAN+rVV10": -0.18}}, {"quantity": "largest rise", "definition": "Each method's own largest rise from one state to a later one, between the reactants and the products, among the states that it calculated. In r²SCAN+rVV10 it's from the path's end to the products apart.", "eV": {"r²SCAN+rVV10": 0.2, "HSE06-D3(BJ)": 0.23, "rev-vdW-DF2": 0.17, "RPBE": 0.02}, "agreement": "The slab's 3 methods with dispersion span 0.06 eV, or 30% of r²SCAN+rVV10's value.", "zero_point_term_to_add_eV": {"r²SCAN+rVV10": -0.04}}, {"quantity": "adsorption energy", "definition": "The energy of the path's start less that of the reactants apart. It's negative where the gas binds, before it reacts. Only places near the reacting sites were searched.", "eV": {"r²SCAN+rVV10": -0.13, "HSE06-D3(BJ)": -0.17, "rev-vdW-DF2": -0.13, "RPBE": 0.02}, "agreement": "The slab's 3 methods with dispersion agree on the sign, and span 0.04 eV, or 31% of r²SCAN+rVV10's value.", "zero_point_term_to_add_eV": {"r²SCAN+rVV10": 0.04}}, {"quantity": "reaction energy", "definition": "The energy of the products apart less that of the reactants apart. It's negative where the step releases energy. The surface after was relaxed from this path's end, and may not be in its lowest form.", "eV": {"r²SCAN+rVV10": -1.36, "HSE06-D3(BJ)": -1.38, "rev-vdW-DF2": -1.53, "RPBE": -1.49}, "agreement": "The slab's 3 methods with dispersion agree on the sign, and span 0.17 eV, or 12% of r²SCAN+rVV10's value. RPBE, without dispersion, has the same sign as r²SCAN+rVV10.", "zero_point_term_to_add_eV": {"r²SCAN+rVV10": 0.17}}, {"quantity": "reaction energy before anything leaves", "definition": "The energy of the path's end less that of the reactants apart.", "eV": {"r²SCAN+rVV10": -1.56, "HSE06-D3(BJ)": -1.61, "rev-vdW-DF2": -1.69, "RPBE": -1.36}, "agreement": "The slab's 3 methods with dispersion agree on the sign, and span 0.13 eV, or 8% of r²SCAN+rVV10's value. RPBE, without dispersion, has the same sign as r²SCAN+rVV10.", "zero_point_term_to_add_eV": {"r²SCAN+rVV10": 0.21}}, {"quantity": "desorption energy of what leaves", "definition": "The energy of the products apart less that of the path's end. It includes the surface's relaxation afterwards, and no barrier to it was searched for.", "eV": {"r²SCAN+rVV10": 0.2, "HSE06-D3(BJ)": 0.23, "rev-vdW-DF2": 0.17, "RPBE": -0.13}, "agreement": "The slab's 3 methods with dispersion agree on the sign, and span 0.06 eV, or 30% of r²SCAN+rVV10's value. RPBE, without dispersion, has the opposite sign to r²SCAN+rVV10.", "zero_point_term_to_add_eV": {"r²SCAN+rVV10": -0.04}}], "rate_constants": {"about": "log₁₀ of rates in s⁻¹ over one saddle at one site, by harmonic transition-state theory. Each takes its method's energies, and r²SCAN+rVV10's quantum vibrations of the atoms that the zero-point terms cover, with those under 50 cm⁻¹ raised to that. The spread is that of the methods with dispersion. It isn't the whole error, since tunnelling, other paths, anharmonic motion and the other atoms' entropy are left out. None is given where a barrier is too low for the theory, or from a molecule that the method binds by under 3kT. They haven't been checked against measurements, and aren't rates of growth or etching.", "tables": [{"of": "From the gas over the saddle. It's for a free site and an ideal gas at 1 Torr, and holds while adsorbed molecules mostly desorb again. None is given where they would mostly fill the site.", "rates": [{"celsius": 400, "log10_per_second": {"r²SCAN+rVV10": 4.5, "HSE06-D3(BJ)": 4.8, "rev-vdW-DF2": 4.9, "RPBE": 3.6}, "spread_in_decades": 0.4}, {"celsius": 550, "log10_per_second": {"r²SCAN+rVV10": 4.5, "HSE06-D3(BJ)": 4.7, "rev-vdW-DF2": 4.9, "RPBE": 3.8}, "spread_in_decades": 0.4}, {"celsius": 700, "log10_per_second": {"r²SCAN+rVV10": 4.6, "HSE06-D3(BJ)": 4.7, "rev-vdW-DF2": 4.8, "RPBE": 4.0}, "spread_in_decades": 0.2}]}, {"of": "Backwards from the path's end over the saddle. The molecule can desorb instead, so this doesn't rank gases by how readily they react.", "rates": [{"celsius": 400, "log10_per_second": {"r²SCAN+rVV10": null, "HSE06-D3(BJ)": 2.9, "rev-vdW-DF2": null, "RPBE": null}}]}]}, "notes": ["Where two minima follow each other on the path, the saddle between them wasn't located. They can differ in conformation or in bonding.", "In the potential, 10 of the 10 paths that were found reached the product with no saddle."], "states": {"about": "All of these are r²SCAN+rVV10's, unless a key names another method. An atom's number is its place in the cell, and a bonded neighbour is any atom within about 1.3 times the sum of the covalent radii, which at a saddle can be a mere contact. Energies count from the surface before the step, with any arriving gas far away. An imaginary wavenumber is from DFT's curvature along a direction that the optimiser's model gave, so its size is a lower limit. Stiff vibrations are the harmonic ones above 1300 cm⁻¹, of the atoms around the reacting bonds alone. Bader's charges are left out where their basins were doubtful, and on a slab with covalent bonds between like atoms, where their signs can mislead. Löwdin's are on another scale, and are too positive by the electrons that their orbitals miss, as their mean shows. Atoms' moments are Hirshfeld's. A slab's gap and edges are those of the whole thin slab at its k-points, surface states and underside included, so they aren't the material's own. Those points omit Γ, so they can overstate even the slab's gap, and serve only to compare states. Where a molecule has no bound empty level, its LUMO is a state of its box. The dipole is the whole cell's, and is positive where its positive end is on top.", "in_order": [{"state": "the surface before the step", "is": "a minimum", "lengths_Å": {"P4–H71": 1.42}, "stiff_vibrations_per_cm": [2394], "bonded_neighbours_Å": {"P4": "H71 1.42, P5 2.24, In14 2.64, In12 2.64", "H71": "P4 1.42"}, "loewdin_charges_e": {"P4": 0.06, "H71": 0.06, "mean of all atoms": 0.03}, "gap_eV": {"r²SCAN+rVV10": 1.47, "HSE06-D3(BJ)": 1.91}, "band_edges_from_the_vacuum_eV": {"r²SCAN+rVV10": {"highest_filled": -5.06, "lowest_empty": -3.59}, "HSE06-D3(BJ)": {"highest_filled": -5.31, "lowest_empty": -3.4}}, "dipole_e_Å": -0.2}, {"state": "the arriving gas", "is": "a molecule of CH₃", "stiff_vibrations_per_cm": [1402, 1403, 3114, 3293, 3294], "bonded_neighbours_Å": {"C73": "H76 1.08, H75 1.08, H74 1.08"}, "loewdin_charges_e": {"C73": -0.48, "mean of all atoms": 0.04}, "moments_muB": {"molecule": 1.0, "C73": 0.82}, "homo_lumo_gap_eV": {"r²SCAN+rVV10": 3.84, "HSE06-D3(BJ)": 4.4}}, {"state": "the path's start", "is": "a minimum", "energy_eV": -0.13, "lengths_Å": {"C73–H71": 2.73, "P4–H71": 1.42}, "stiff_vibrations_per_cm": [1400, 1406, 2373, 3096, 3273, 3281], "bonded_neighbours_Å": {"P4": "H71 1.42, P5 2.24, In14 2.64, In12 2.64", "H71": "P4 1.42", "C73": "H75 1.08, H76 1.08, H74 1.08"}, "loewdin_charges_e": {"P4": 0.07, "H71": 0.06, "C73": -0.48, "mean of all atoms": 0.03}, "moments_muB": {"cell": 1.0, "C73": 0.79}, "gap_eV": {"r²SCAN+rVV10": 1.47, "HSE06-D3(BJ)": 1.91}, "dipole_e_Å": -0.19}, {"state": "intermediate 1", "is": "a minimum", "energy_eV": -0.11, "lengths_Å": {"C73–H71": 2.3, "P4–H71": 1.42}}, {"state": "the saddle", "is": "a saddle", "energy_eV": -0.1, "lengths_Å": {"C73–H71": 1.93, "P4–H71": 1.45}, "angles_deg": {"P4–H71–C73": 172}, "imaginary_wavenumber_per_cm": 92, "stiff_vibrations_per_cm": [1400, 1403, 1853, 3104, 3278, 3280], "bonded_neighbours_Å": {"P4": "H71 1.45, P5 2.23, In14 2.63, In12 2.63", "H71": "P4 1.45", "C73": "H76 1.08, H74 1.08, H75 1.08"}, "loewdin_charges_e": {"P4": 0.06, "H71": 0.06, "C73": -0.48, "mean of all atoms": 0.03}, "moments_muB": {"cell": 1.0, "C73": 0.69}, "gap_eV": {"r²SCAN+rVV10": 1.45, "HSE06-D3(BJ)": 1.89}, "dipole_e_Å": -0.11}, {"state": "the path's end", "is": "a minimum", "energy_eV": -1.56, "lengths_Å": {"C73–H71": 1.09, "P4–H71": 4.61}, "bonded_neighbours_Å": {"P4": "P5 2.14, In14 2.61, In12 2.61", "H71": "C73 1.09", "C73": "H74 1.09, H76 1.09, H75 1.09, H71 1.09"}, "loewdin_charges_e": {"P4": -0.07, "H71": 0.17, "C73": -0.63, "mean of all atoms": 0.03}, "moments_muB": {"cell": 1.0, "P4": 0.46, "P5": 0.21}, "gap_eV": {"r²SCAN+rVV10": 0.64, "HSE06-D3(BJ)": 1.08}, "dipole_e_Å": -0.22}, {"state": "the surface after the step", "is": "a minimum", "bonded_neighbours_Å": {"P4": "P5 2.14, In14 2.61, In12 2.61"}, "loewdin_charges_e": {"P4": -0.06, "mean of all atoms": 0.03}, "moments_muB": {"cell": 1.0, "P4": 0.46, "P5": 0.2}, "gap_eV": {"r²SCAN+rVV10": 0.64, "HSE06-D3(BJ)": 1.08}, "band_edges_from_the_vacuum_eV": {"r²SCAN+rVV10": {"highest_filled": -5.1, "lowest_empty": -4.45}, "HSE06-D3(BJ)": {"highest_filled": -5.34, "lowest_empty": -4.25}}, "dipole_e_Å": -0.27}, {"state": "the leaving gas", "is": "a molecule of CH₄", "lengths_Å": {"C73–H71": 1.09}, "bonded_neighbours_Å": {"H71": "C73 1.09", "C73": "H75 1.09, H76 1.09, H74 1.09, H71 1.09"}, "loewdin_charges_e": {"H71": 0.21, "C73": -0.65, "mean of all atoms": 0.04}, "homo_lumo_gap_eV": {"r²SCAN+rVV10": 9.73, "HSE06-D3(BJ)": 10.18}}]}, "structures": {"about": "Positions in Å of the reacting groups and the atoms that hold them, with the vacuum along +z. The slab is periodic in its plane, so two bonded atoms may be printed a cell apart. The minima and saddles are r²SCAN+rVV10's.", "the path's start": "P4 6.65 5.21 15.46; P5 5.10 6.78 15.82; In12 5.69 3.06 14.29; In14 8.80 6.19 14.28; H71 6.96 4.89 16.81; C73 5.34 4.38 18.94; H74 4.87 3.57 18.40; H75 6.04 4.16 19.74; H76 5.07 5.40 18.72", "the saddle": "P4 6.66 5.21 15.46; P5 5.10 6.77 15.82; In12 5.69 3.06 14.28; In14 8.80 6.19 14.28; H71 6.98 4.87 16.84; C73 7.15 4.51 18.72; H74 6.40 3.74 18.73; H75 8.19 4.24 18.72; H76 6.87 5.52 18.98", "the path's end": "P4 6.68 5.19 15.47; P5 5.17 6.70 15.68; In12 5.69 3.06 14.33; In14 8.79 6.18 14.31; H71 6.67 0.68 16.39; C73 7.03 1.04 17.35; H74 6.44 0.60 18.15; H75 8.08 0.77 17.47; H76 6.93 2.13 17.39"}, "run_times": ["relaxations with the learned potential PET-MAD and D3(BJ) (72 atoms): 21 s on 8 vCPUs (AMD EPYC).", "search for the step's paths with the learned potential PET-MAD and D3(BJ) (76 atoms): 620 s on 16 vCPUs (AMD EPYC).", "r²SCAN+rVV10 relaxation in our DFT code, with the learned potential PET-MAD choosing the steps, 2 runs (71 to 72 atoms): 38 to 197 s each on 16 vCPUs (AMD EPYC).", "r²SCAN+rVV10 single point in our DFT code, with a search for lower electronic states, 6 runs (71 to 76 atoms): 74 to 264 s each on 16 vCPUs (AMD EPYC, Intel Xeon).", "r²SCAN+rVV10 relaxation of a molecule in our DFT code, with the learned potential PET-MAD choosing the steps, 2 runs (4 to 5 atoms): 23 to 38 s each on 8 vCPUs (AMD EPYC, AMD EPYC 9755).", "r²SCAN+rVV10 single point of a molecule in our DFT code, with a search for lower electronic states, 2 runs (4 to 5 atoms): 19 to 29 s each on 8 vCPUs (AMD EPYC, AMD EPYC 9755).", "r²SCAN+rVV10 search for saddles and their ends in our DFT code, with the learned potential PET-MAD choosing the steps (76 atoms): 2,184 s on 16 vCPUs (AMD EPYC).", "rev-vdW-DF2 single point of a molecule in our DFT code, with a search for lower electronic states, 2 runs (4 to 5 atoms): 12 to 20 s each on 8 vCPUs (AMD EPYC, AMD EPYC 9755).", "RPBE single point of a molecule in our DFT code, with a search for lower electronic states, 2 runs (4 to 5 atoms): 8 to 14 s each on 8 vCPUs (AMD EPYC, AMD EPYC 9755).", "HSE06-D3(BJ) single point of a molecule in our DFT code, with a search for lower electronic states, 2 runs (4 to 5 atoms): 12 to 30 s each on 8 vCPUs (AMD EPYC, AMD EPYC 9755).", "rev-vdW-DF2 single point in our DFT code, with a search for lower electronic states (72 atoms): 45 s on 16 vCPUs (AMD EPYC).", "RPBE single point in our DFT code, with a search for lower electronic states (72 atoms): 36 s on 16 vCPUs (AMD EPYC).", "HSE06-D3(BJ) single point in our DFT code, with a search for lower electronic states (72 atoms): 21 s on one H200.", "rev-vdW-DF2 single points on 4 structures in our DFT code, with a search for lower electronic states (76 atoms): 755 s on 16 vCPUs (Intel Xeon).", "RPBE single points on 4 structures in our DFT code, with a search for lower electronic states (76 atoms): 463 s on 16 vCPUs (Intel Xeon).", "HSE06-D3(BJ) single points on 4 structures in our DFT code, with a search for lower electronic states (76 atoms): 3,772 s on 16 vCPUs (AMD EPYC).", "r²SCAN+rVV10 force constants by finite differences in our DFT code, 5 runs (71 to 76 atoms): 269 to 3,196 s each on 16 vCPUs (AMD EPYC, AMD EPYC 9755, Intel Xeon).", "r²SCAN+rVV10 force constants by finite differences in our DFT code, 2 runs (4 to 5 atoms): 78 to 137 s each on 8 vCPUs (AMD EPYC, AMD EPYC 9755)."]}